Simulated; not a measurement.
{"formula": "Y2MgSi2", "space_group": "P4/mbm", "property": "surface energy and work function", "of": {"face": "(2 0 1)", "termination": "Si, with Y at 0.25 Å beneath it as cut"}, "method": {"name": "r²SCAN on a slab", "program": "dft", "known_error": "In our r²SCAN tests, work functions were 0.2 eV too low on average and up to 0.7 (37 faces of 16 crystals), and five elements' mean surface energies within 21% of measurement; compounds' are untested."}, "notes": ["The surface stress is rough: in our test on one face of a metal, it went from 0.8 to 1.9 N/m with the mesh and the thickness.", "The cut breaks 15.1 Y–Si (2.96 to 3.03 Å), 10.1 Y–Mg (3.38 Å), 5.0 Mg–Si (2.87 Å) and 2.5 Y–Y (3.63 Å) bonds per nm², for the two new faces together.", "The slab is bare and stoichiometric. A learned potential (PET-OMat) chose its cut and starting positions, from which r²SCAN relaxed it. A reconstruction may have been missed, and no other thickness was tried."], "values": {"surface_energy_J_per_m2": 1.33, "work_function_eV": 3.69, "tensile_surface_stress_averaged_over_directions_N_per_m": 1.0, "outer_atoms_move_out_from_slab_middle_A": {"Si": -0.05}}, "structure": {"cell": {"a": 7.182, "c": 4.22}, "sites": [["Y", "4g", 0.1788, 0.6788, 0], ["Mg", "2b", 0, 0, 0.5], ["Si", "4h", 0.3826, 0.8826, 0.5]], "relaxed_in": "r²SCAN", "starting_structure": "a calculated one from the Materials Project", "slab": {"atoms": 40, "thickness_A": 10.9, "surface_cell": {"a": 7.18, "b": 11.08, "gamma": 90.0}}}, "ground_state": {"method": "r²SCAN", "program": "dft", "energy_above_hull_meV_per_atom": 0, "magnetic_order": "none"}, "run_times": {"this_property": ["The learned potential PET-OMat, first guess at the structure, which DFT may not use (10 atoms): 11 s on 4 vCPUs (AMD EPYC).", "The learned potential PET-OMat, screening and relaxations of candidate slabs, 3 runs (at most 112 atoms): from 32 s (1 face) to 1.9 min (12 faces) on 16 vCPUs, summing to 3.0 min.", "r²SCAN relaxation in a fixed cell, 5 runs (cell with vacuum): from 36 s (20 atoms, 54 k-points, 5 steps) to 1.8 min (40 atoms, 24 k-points, 5 steps) on 16 vCPUs, summing to 5.2 min.", "r²SCAN single point, 9 runs: from 17 s (10 atoms, 1,040 k-points) to 93 s (40 atoms, 40 k-points, cell with vacuum) on 16 vCPUs (Intel Xeon), summing to 7.2 min.", "Together these used 4.1 vCPU-hours.", "These runs were for 5 cuts of its faces together."]}}